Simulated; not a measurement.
{"formula": "AcBiOS2", "space_group": "P4/nmm", "property": "band gap", "method": {"name": "HSE06, without phonons or spin–orbit coupling, but for the values that name the coupling", "program": "dft", "known_error": "In our tests on 56 compounds of Tl, Pb or Bi, HSE06 without spin–orbit coupling missed the measured gap by 0.5 eV on average, and was usually too wide."}, "notes": ["HSE06's band edges were sought on its k-mesh, at points where the ground state's bands lie at or near their edges, and where its own levels pointed to a narrower gap. So a place that symmetry doesn't fix is usually taken from those bands, and is only rough.", "The change that spin–orbit coupling makes to the gap is from HSE06 made self-consistent with it.", "The gap with the coupling is the one to compare with measurement.", "In our tests on 16 gaps under 4 eV, HSE06 with the coupling was 0.2 eV narrower than measured on average, and it can be 1 eV narrower in an ionic crystal.", "Coordinates of k are in the reciprocal axes of the conventional cell.", "The remaining notes are on the crystal's structure and ground state.", "The ground state's two gaps alone don't show whether spin–orbit coupling has inverted the bands."], "structure": {"origin_choice": 2, "cell": {"a": 4.12, "c": 14.256}, "sites": [["Bi", "2c", 0.25, 0.25, 0.3721], ["Ac", "2c", 0.25, 0.25, 0.9064], ["O", "2a", 0.75, 0.25, 0], ["S", "2c", 0.25, 0.25, 0.1978], ["S", "2c", 0.25, 0.25, 0.6097]], "relaxed_in": "r²SCAN", "starting_structure": "a calculated one from the Alexandria database"}, "values": {"band_gap_eV": 1.33, "gap_type": "direct", "valence_top_at": "near k = (0.48, 0, 0)", "conduction_bottom_at": "near k = (0.48, 0, 0)", "least_direct_gap_eV": 1.33, "band_gap_with_spin_orbit_eV": 0.77, "least_direct_gap_with_spin_orbit_eV": 0.77}, "ground_state": {"method": "r²SCAN", "program": "dft", "energy_above_hull_meV_per_atom": 0, "band_gap_eV": 1.11, "band_gap_with_spin_orbit_eV": 0.57, "magnetic_order": "none"}, "run_times": {"this_property": ["HSE06 single point with band energies (10 atoms, 98 k-points, bands at 3 k-points): 27 s on 32 vCPUs (AMD EPYC).", "HSE06 single point with band energies (10 atoms, 50 k-points, bands at 4 k-points): 14 s on 16 vCPUs (AMD EPYC).", "HSE06+SOC single point with band energies (10 atoms, 50 k-points, bands at 2 k-points): 1.7 h on 32 vCPUs (Intel Xeon).", "Together these used 55 vCPU-hours."]}}